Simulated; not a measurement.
{"material": "P3₁21 GeO₂(10-11) on Pnma GeSe(100)", "family": "junctions of semiconductors and insulators", "design": {"substrate": "GeSe", "film": "GeO2 P3_121", "fit": 1}, "method": "One abrupt interface between two stoichiometric slabs in vacuum, at 0 K, with the film strained to the substrate. Indices are on the axes of each space group's standard setting. Each crystal was relaxed beforehand in r²SCAN+rVV10 in VASP. The learned potential PET-MAD ranked its faces and endings, and with D3 chose the arrangement, and but for magnetic metals and some other magnets set the film's thinning and inner displacements and each slab's far face, which DFT holds as they are. r²SCAN+rVV10 in our DFT code (PAW, 480 eV, dipole correction) relaxed up to 6 Å on each side of the interface, and the same atoms of each slab alone, for up to three pairs of endings. The values are those of the pair with the highest work of separation less the cost of its two cuts, which is the potential's less what the bare slabs gain in DFT. That pair's bare film is then compared, by its shape, with a table, made once beforehand, of the substrates that this library's calculations relaxed for the same cut of its face. Here the most like of them lies clearly above the lowest in a cell that tiles this one, of those with no more paired anions. So the film is also started from that lowest slab, strained to fit, and relaxed and run in the same way as the search's. It ends 0.34 J/m² lower, so the work of separation, the film's bare levels and the dipole are that film's. The field that carries the film's band edges to the interface in the joined cell is still fitted with the search's own film. Band edges are those of the unstrained bulk crystals in HSE06, plus any spin–orbit shift, lined up by the atoms' potentials in each slab's middle, and followed to the interface along any field there. The spin–orbit shifts of GeSe and GeO₂ are from r²SCAN in VASP.", "check_against_measurements": {"summary": "The valence offsets were compared with published measurements on 103 pairs, whatever face was measured, and the conduction offsets on 40, many of them derived from measured gaps. They were 0.91 and 0.93 eV off (root mean square). Half of the valence offsets were within 0.38 eV, but 19 missed by over 1 eV, and the worst by 3.9 eV. Sorted afterwards, those with a face that is said to be made neutral by a partly filled plane, or with a warning of a field, did no better than predicting no change, and those with a gap of over 6 eV were about 1.2 eV off. The work and the dipole are unchecked. About a fifth of the library was added after this comparison: most of its magnets, ordered alloys and semimetals, every crystal of over 24 atoms, and those with Pr, Nd or a noble gas.", "properties": {"valence offset": {"bar": "missed, with a mean error in a change of 0.92 eV, against a bar of 0.35 and 1.76 for predicting no change", "least_change_taken_as_resolved": "0.95 eV"}, "conduction offset": {"bar": "missed, with a mean error in a change of 0.70 eV, against a bar of 0.35 and 1.42 for predicting no change", "least_change_taken_as_resolved": "0.95 eV"}}}, "warnings": ["Nothing tests how far the two crystals would react in time, or whether this interface could be grown. Other faces, endings or oxygen contents can give very different values."], "caution": "Some of these results are doubtful; see the notes after them.", "substrate": {"formula": "GeSe", "space_group": "Pnma", "lattice_lengths_A": [10.904, 3.785, 4.571], "face": "(100)", "cells_in_the_ending": 1, "outer_planes_before_relaxing": "GeSe, GeSe at 2.6 Å", "on_the_relaxed_bare_face": "each element's outermost atom lies at a depth of 0.0 Å for Ge and 0.2 Å for Se", "hse06_gap_eV": 1.33, "r2scan_rvv10_gap_without_spin_orbit_coupling_eV": 1.04, "spin_orbit_coupling_included": true, "bare_ionisation_energy_eV": 4.96, "bare_electron_affinity_eV": 3.63}, "film": {"formula": "GeO2", "space_group": "P3_121", "lattice_lengths_A": [4.927, 4.927, 5.651], "face": "(10-11)", "cells_in_the_ending": 1, "outer_planes_before_relaxing": "O, GeO at 0.9 Å, GeO₂ at 1.3 Å, GeO at 1.8 Å", "on_the_relaxed_bare_face": "each element's outermost atom lies at a depth of 0.0 Å for O and 1.0 Å for Ge", "note": "The lattice lengths are the unstrained crystal's, and the bare levels the strained film's.", "hse06_gap_eV": 5.43, "r2scan_rvv10_gap_without_spin_orbit_coupling_eV": 4.14, "spin_orbit_coupling_included": true, "bare_ionisation_energy_eV": 9.53, "bare_electron_affinity_eV": 4.1}, "fit": "2 cells of GeO₂(10-11) on 4 of GeSe(100), with [2-1-1-3] along [010], in 69.2 Å² and 188 atoms; the film is strained by +2.7% and −3.5% in the plane and +0.6% along its normal", "values": {"valence_offset_eV": null, "conduction_offset_eV": null, "work_of_separation_J_per_m2": 0.42, "shortest_distance_across_A": 1.79, "interface_dipole_eV": null, "alignment": null}, "standard_errors": {}, "definitions": {"valence_offset_eV": "The film's valence edge less the substrate's.", "conduction_offset_eV": "The film's conduction edge less the substrate's.", "work_of_separation_J_per_m2": "The energy to part the interface into two relaxed slabs, with the film still strained.", "shortest_distance_across_A": "The shortest distance between an atom of the substrate and one of the film.", "interface_dipole_eV": "How far joining raises the film's levels against the substrate's, from where a common vacuum level puts them."}, "search": ["the learned potential PET-MAD, with D3's dispersion, relaxed 32 placings, and has a work of separation of 0.68 J/m² for this one, against its own bare slabs", "GeSe ends, before relaxing and in one cell of its face, in GeSe, GeSe at 2.6 Å", "GeO₂ ends, before relaxing and in one cell of its face, in O, GeO at 0.9 Å, GeO₂ at 1.3 Å, GeO at 1.8 Å", "GeO₂ is chiral, and the search may have laid it in either hand"], "other_endings": [], "bonding": "shortest distance across 1.79 Å (O–Ge, the film's atom first); contacts within 1.17 times their covalent radii and 0.7 Å of both atoms' shortest: O–Ge 2.9 per nm² at 1.79–1.81 Å, Ge–Se 1.4 per nm² at 2.38 Å, Ge–Ge 1.4 per nm² at 2.53 Å", "structure": {"cell_A": [[-7.571, 0.0, 0.0], [-3.785, -9.142, 0.0], [0.0, 0.0, 60.48]], "symbols": "Ge Se Se Ge Ge Se Se Ge Ge Se Se Ge Ge Se Se Ge Ge Se Se Ge Ge Se Se Ge Ge Se Se Ge Ge Se Se Ge Ge Se Se Ge Ge Se Se Ge Ge Se Se Ge Ge Se Se Ge Ge Se Se Ge Ge Se Se Ge Ge Se Se Ge Ge Se Se Ge Ge Se Se Ge Ge Se Se Ge Ge Se Se Ge Ge Se Se Ge O O Ge O Ge O Ge O O O O Ge O Ge O Ge O O O O Ge O Ge O Ge O O O O Ge O Ge O Ge O O O O Ge O Ge O Ge O O O O Ge O Ge O Ge O O O O Ge O Ge O Ge O O O O Ge O Ge O Ge O O O O Ge O Ge O Ge O O O O Ge O Ge O Ge O O O O Ge O Ge O Ge O O O O Ge O Ge O Ge O O", "substrate_atoms": 80, "positions_from_the_learned_potential_A": [[-4.74, -1.75, 7.14], [-6.63, -0.03, 7.35], [-4.73, -2.31, 9.61], [-6.63, -4.02, 9.83], [-4.73, -0.53, 12.65], [-6.62, -2.23, 12.92], [-4.73, -4.52, 15.15], [-6.62, -2.82, 15.42], [-4.73, -1.75, 18.11], [-6.62, -0.05, 18.37], [-4.73, -2.34, 20.6], [-6.62, -4.04, 20.87], [-4.73, -0.53, 23.56], [-6.62, -2.23, 23.83], [-4.73, -4.52, 26.05], [-6.62, -2.82, 26.32], [-4.75, -1.48, 29.35], [-10.52, -8.87, 29.81], [-4.64, -2.07, 31.8], [-7.29, -4.45, 32.81], [-0.95, -1.75, 7.14], [-2.84, -0.03, 7.35], [-8.52, -2.31, 9.61], [-2.84, -4.02, 9.83], [-0.95, -0.53, 12.65], [-2.84, -2.23, 12.92], [-8.52, -4.52, 15.15], [-2.84, -2.82, 15.42], [-0.95, -1.75, 18.11], [-2.84, -0.05, 18.37], [-8.52, -2.34, 20.6], [-2.84, -4.04, 20.87], [-0.95, -0.53, 23.56], [-2.84, -2.23, 23.83], [-8.52, -4.52, 26.05], [-2.84, -2.82, 26.32], [-0.95, -1.52, 29.12], [-6.61, -9.06, 29.31], [-8.48, -2.33, 31.56], [-2.95, -3.98, 31.73], [-4.74, -6.32, 7.14], [-6.63, -4.61, 7.35], [-4.73, -6.88, 9.61], [-6.63, -8.59, 9.83], [-4.73, -5.1, 12.65], [-6.62, -6.81, 12.92], [-4.73, -9.09, 15.15], [-6.62, -7.39, 15.42], [-4.73, -6.33, 18.11], [-6.62, -4.62, 18.37], [-4.73, -6.91, 20.6], [-6.62, -8.61, 20.87], [-4.73, -5.1, 23.56], [-6.62, -6.81, 23.83], [-4.73, -9.09, 26.05], [-6.62, -7.39, 26.32], [-4.84, -5.89, 28.49], [-6.63, -4.52, 29.39], [-4.74, -6.49, 32.28], [-2.63, -0.63, 32.33], [-8.52, -6.32, 7.14], [-2.84, -4.61, 7.35], [-8.52, -6.88, 9.61], [-10.41, -8.59, 9.83], [-8.52, -5.1, 12.65], [-2.84, -6.81, 12.92], [-8.52, -9.09, 15.15], [-10.41, -7.39, 15.42], [-8.52, -6.33, 18.11], [-2.84, -4.62, 18.37], [-8.52, -6.91, 20.6], [-10.41, -8.61, 20.87], [-8.52, -5.1, 23.56], [-2.84, -6.81, 23.83], [-8.52, -9.09, 26.05], [-10.41, -7.39, 26.32], [-8.51, -6.13, 29.08], [-2.88, -4.38, 29.21], [-8.38, -6.69, 31.61], [-10.39, -7.88, 32.02], [-10.02, -7.51, 53.34], [-3.73, -4.54, 53.09], [-5.54, -0.0, 52.57], [-6.59, -6.22, 52.94], [-2.78, -5.96, 52.49], [-6.19, -3.79, 51.7], [-4.57, -3.26, 52.14], [-7.0, -0.61, 51.88], [-3.6, -6.39, 51.02], [-3.91, -3.37, 50.51], [-7.15, -5.74, 49.61], [-3.05, -6.3, 49.37], [-9.54, -7.62, 49.04], [-6.08, -7.01, 49.06], [-2.22, -4.87, 48.81], [-6.17, -0.1, 48.59], [-4.55, -6.39, 48.5], [-4.92, -3.21, 47.66], [-5.65, -0.43, 46.95], [-10.46, -7.14, 46.19], [-4.51, -3.15, 45.96], [-3.42, -4.48, 45.63], [-9.45, -8.45, 45.61], [-5.56, -6.29, 45.42], [-3.84, -6.1, 45.17], [-6.01, -3.28, 45.08], [-6.38, -0.1, 44.23], [-3.33, -6.45, 43.53], [-4.35, -4.03, 42.76], [-5.97, -0.04, 42.54], [-6.78, -5.93, 42.2], [-3.34, -5.34, 42.18], [-8.91, -7.75, 41.99], [-5.29, -2.98, 41.74], [-7.47, -0.16, 41.65], [-4.06, -6.12, 40.81], [-4.78, -3.34, 40.1], [-5.88, -0.96, 39.09], [-3.65, -6.09, 39.12], [-10.17, -7.39, 38.61], [-6.7, -6.77, 38.8], [-2.82, -4.65, 38.6], [-10.61, -9.01, 38.14], [-5.15, -6.2, 38.23], [-5.39, -3.24, 37.35], [-6.49, -0.19, 36.43], [-3.33, -6.81, 35.44], [-5.1, -2.97, 35.66], [-4.14, -4.22, 34.84], [-9.97, -8.26, 35.09], [-6.15, -6.08, 35.23], [-4.53, -5.91, 34.59], [-8.34, -7.74, 34.78], [-10.43, -8.89, 33.49], [-8.12, -2.94, 53.34], [-5.62, -9.11, 53.09], [-7.44, -4.57, 52.57], [-4.7, -1.65, 52.94], [-0.88, -1.39, 52.49], [-8.08, -8.37, 51.7], [-6.46, -7.83, 52.14], [-8.89, -5.18, 51.88], [-1.71, -1.82, 51.02], [-5.8, -7.95, 50.51], [-5.26, -1.17, 49.61], [-1.16, -1.73, 49.37], [-7.64, -3.05, 49.04], [-4.19, -2.44, 49.06], [-0.32, -0.3, 48.81], [-8.06, -4.67, 48.59], [-2.66, -1.82, 48.5], [-6.82, -7.78, 47.66], [-7.54, -5.0, 46.95], [-8.57, -2.57, 46.19], [-6.4, -7.72, 45.96], [-5.32, -9.05, 45.63], [-7.56, -3.88, 45.61], [-3.67, -1.72, 45.42], [-1.94, -1.53, 45.17], [-7.9, -7.85, 45.08], [-8.28, -4.67, 44.23], [-1.43, -1.88, 43.53], [-6.24, -8.6, 42.76], [-7.86, -4.61, 42.54], [-4.88, -1.36, 42.2], [-1.45, -0.76, 42.18], [-7.02, -3.17, 41.99], [-7.19, -7.55, 41.74], [-9.36, -4.73, 41.65], [-2.16, -1.55, 40.81], [-6.68, -7.91, 40.1], [-7.69, -5.47, 39.4], [-1.77, -1.47, 39.12], [-8.24, -2.79, 38.73], [-4.8, -2.29, 38.71], [-0.95, -0.05, 38.51], [-8.67, -4.43, 38.4], [-3.27, -1.61, 38.25], [-7.48, -7.54, 37.44], [-8.19, -4.81, 36.75], [-1.74, -2.39, 35.89], [-6.93, -7.56, 35.8], [-5.84, -8.87, 35.52], [-8.24, -3.66, 35.46], [-4.31, -1.47, 35.33], [-2.59, -1.27, 34.78], [-6.68, -3.04, 34.88], [-8.68, -4.49, 33.97]], "relaxed_positions_A": [[-4.74, -1.75, 7.14], [-6.63, -0.03, 7.35], [-4.73, -2.31, 9.61], [-6.63, -4.02, 9.83], [-4.73, -0.53, 12.65], [-6.62, -2.23, 12.92], [-4.73, -4.52, 15.15], [-6.62, -2.82, 15.42], [-4.73, -1.75, 18.11], [-6.62, -0.05, 18.37], [-4.73, -2.34, 20.6], [-6.62, -4.04, 20.87], [-4.73, -0.53, 23.56], [-6.62, -2.23, 23.83], [-4.73, -4.52, 26.05], [-6.62, -2.82, 26.32], [-4.76, -1.51, 29.34], [-10.52, -8.91, 29.81], [-4.67, -2.1, 31.79], [-7.35, -4.55, 32.72], [-0.95, -1.75, 7.14], [-2.84, -0.03, 7.35], [-8.52, -2.31, 9.61], [-2.84, -4.02, 9.83], [-0.95, -0.53, 12.65], [-2.84, -2.23, 12.92], [-8.52, -4.52, 15.15], [-2.84, -2.82, 15.42], [-0.95, -1.75, 18.11], [-2.84, -0.05, 18.37], [-8.52, -2.34, 20.6], [-2.84, -4.04, 20.87], [-0.95, -0.53, 23.56], [-2.84, -2.23, 23.83], [-8.52, -4.52, 26.05], [-2.84, -2.82, 26.32], [-0.93, -1.58, 29.12], [-6.6, -9.11, 29.29], [-8.48, -2.35, 31.57], [-2.99, -3.99, 31.77], [-4.74, -6.32, 7.14], [-6.63, -4.61, 7.35], [-4.73, -6.88, 9.61], [-6.63, -8.59, 9.83], [-4.73, -5.1, 12.65], [-6.62, -6.81, 12.92], [-4.73, -9.09, 15.15], [-6.62, -7.39, 15.42], [-4.73, -6.33, 18.11], [-6.62, -4.62, 18.37], [-4.73, -6.91, 20.6], [-6.62, -8.61, 20.87], [-4.73, -5.1, 23.56], [-6.62, -6.81, 23.83], [-4.73, -9.09, 26.05], [-6.62, -7.39, 26.32], [-4.86, -5.92, 28.45], [-6.63, -4.54, 29.36], [-4.77, -6.49, 32.29], [-2.65, -0.65, 32.29], [-8.52, -6.32, 7.14], [-2.84, -4.61, 7.35], [-8.52, -6.88, 9.61], [-10.41, -8.59, 9.83], [-8.52, -5.1, 12.65], [-2.84, -6.81, 12.92], [-8.52, -9.09, 15.15], [-10.41, -7.39, 15.42], [-8.52, -6.33, 18.11], [-2.84, -4.62, 18.37], [-8.52, -6.91, 20.6], [-10.41, -8.61, 20.87], [-8.52, -5.1, 23.56], [-2.84, -6.81, 23.83], [-8.52, -9.09, 26.05], [-10.41, -7.39, 26.32], [-8.54, -6.15, 29.03], [-2.91, -4.41, 29.23], [-8.36, -6.74, 31.56], [-10.41, -7.88, 32.01], [-10.01, -7.5, 53.3], [-3.73, -4.53, 53.05], [-5.54, 0.01, 52.53], [-6.59, -6.2, 52.9], [-2.77, -5.95, 52.45], [-6.18, -3.78, 51.66], [-4.57, -3.24, 52.1], [-6.99, -0.59, 51.84], [-3.6, -6.38, 50.98], [-3.91, -3.36, 50.47], [-7.15, -5.73, 49.57], [-3.05, -6.29, 49.33], [-9.53, -7.61, 49.0], [-6.08, -7.0, 49.02], [-2.21, -4.86, 48.78], [-6.17, -0.09, 48.55], [-4.55, -6.38, 48.46], [-4.92, -3.2, 47.62], [-5.65, -0.42, 46.91], [-10.46, -7.13, 46.15], [-4.51, -3.14, 45.92], [-3.42, -4.46, 45.59], [-9.45, -8.44, 45.57], [-5.56, -6.28, 45.38], [-3.83, -6.08, 45.13], [-6.0, -3.26, 45.04], [-6.38, -0.08, 44.2], [-3.32, -6.44, 43.49], [-4.34, -4.01, 42.73], [-5.97, -0.02, 42.5], [-6.77, -5.92, 42.16], [-3.34, -5.32, 42.14], [-8.91, -7.73, 41.95], [-5.29, -2.97, 41.7], [-7.46, -0.15, 41.61], [-4.05, -6.11, 40.77], [-4.78, -3.33, 40.06], [-5.86, -0.94, 39.09], [-3.65, -6.07, 39.07], [-10.15, -7.38, 38.6], [-6.7, -6.77, 38.74], [-2.81, -4.62, 38.58], [-10.59, -8.99, 38.11], [-5.15, -6.19, 38.2], [-5.39, -3.22, 37.33], [-6.47, -0.19, 36.42], [-3.33, -6.81, 35.46], [-5.11, -2.96, 35.62], [-4.14, -4.22, 34.85], [-9.97, -8.25, 35.07], [-6.15, -6.09, 35.25], [-4.53, -5.91, 34.59], [-8.35, -7.72, 34.76], [-10.43, -8.89, 33.48], [-8.12, -2.92, 53.3], [-5.62, -9.1, 53.05], [-7.43, -4.56, 52.53], [-4.7, -1.63, 52.9], [-0.88, -1.38, 52.45], [-8.08, -8.35, 51.66], [-6.46, -7.81, 52.1], [-8.89, -5.17, 51.84], [-1.7, -1.81, 50.98], [-5.8, -7.93, 50.47], [-5.25, -1.16, 49.57], [-1.16, -1.72, 49.33], [-7.64, -3.04, 49.0], [-4.18, -2.43, 49.02], [-0.32, -0.29, 48.78], [-8.06, -4.66, 48.55], [-2.65, -1.81, 48.46], [-6.81, -7.77, 47.62], [-7.54, -4.99, 46.91], [-8.56, -2.56, 46.15], [-6.4, -7.71, 45.92], [-5.31, -9.03, 45.59], [-7.56, -3.87, 45.57], [-3.67, -1.71, 45.38], [-1.94, -1.51, 45.13], [-7.9, -7.83, 45.04], [-8.27, -4.65, 44.2], [-1.43, -1.87, 43.49], [-6.24, -8.58, 42.73], [-7.86, -4.59, 42.5], [-4.88, -1.35, 42.16], [-1.45, -0.75, 42.14], [-7.02, -3.16, 41.95], [-7.18, -7.54, 41.7], [-9.36, -4.72, 41.61], [-2.16, -1.54, 40.77], [-6.67, -7.9, 40.06], [-7.69, -5.47, 39.37], [-1.75, -1.46, 39.07], [-8.23, -2.78, 38.74], [-4.8, -2.27, 38.67], [-0.93, -0.03, 38.5], [-8.65, -4.42, 38.36], [-3.26, -1.59, 38.22], [-7.46, -7.59, 37.41], [-8.17, -4.81, 36.73], [-1.75, -2.43, 35.86], [-6.92, -7.59, 35.75], [-5.83, -8.9, 35.43], [-8.23, -3.69, 35.4], [-4.3, -1.47, 35.3], [-2.59, -1.33, 34.72], [-6.69, -3.01, 34.86], [-8.68, -4.56, 33.96]], "largest_force_eV_per_A": 0.062}, "notes_on_the_results": {"warnings": ["The slab of GeO₂ carries a field. The values are less sure for that.", "The joined cell has rearranged, moving an atom of Ge in GeSe by 1.3 Å, and another search could end elsewhere.", "The calculated cell of GeSe differs in shape from its measured one by over 5%, so the fit and the strains may not be the real crystal's.", "Alone, the slab of GeO₂ has rearranged, moving an atom of O by 1.9 Å. Its bare levels are that slab's, and the work is measured against it.", "The joined cell is the search's own, and wasn't started again from the lower bare film, so it may not be the lowest. A lower one would have a higher work, and could have another line-up and dipole.", "The comparison with measurements had each search's own bare slabs and joined cell, so it doesn't test a work that is found this way."], "why_null": "Values of valence_offset_eV, conduction_offset_eV, interface_dipole_eV and alignment that aren't known to be sound are left out."}, "run_times": ["structure search with the learned potential PET-MAD and D3 (188 atoms): 551 s on 16 vCPUs (AMD EPYC).", "r²SCAN+rVV10 potentials and edges of a bulk crystal in our DFT code, 2 runs (8 to 9 atoms): 4 to 7 s each on 16 vCPUs (AMD EPYC).", "HSE06 band edges of a bulk crystal in our DFT code, 2 runs (8 to 9 atoms): 9 to 10 s each on 16 vCPUs (AMD EPYC).", "r²SCAN+rVV10 relaxation of a slab in our DFT code, 3 runs (80 to 188 atoms): 50 to 735 s each on 16 vCPUs (AMD EPYC).", "r²SCAN+rVV10 single point of a slab in our DFT code, 3 runs (80 to 188 atoms): 53 to 300 s each on 16 vCPUs (AMD EPYC).", "r²SCAN+rVV10 relaxation of the film that starts from the table's slab in our DFT code (108 atoms): 195 s on 16 vCPUs (Intel Xeon).", "r²SCAN+rVV10 single point of the film that starts from the table's slab in our DFT code (108 atoms): 53 s on 16 vCPUs (Intel Xeon).", "HSE06 band edges of GeSe, at listed points and over the zone, in our DFT code (8 atoms): 22 s on 16 vCPUs (Intel Xeon).", "HSE06 band edges of GeO₂, at listed points and over the zone, in our DFT code (9 atoms): 12 s on 16 vCPUs (Intel Xeon)."]}